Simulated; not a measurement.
{"formula": "MgZnIn2", "space_group": "R-3m", "property": "Bader charges", "method": {"name": "r²SCAN, with Bader's analysis of the density", "program": "our DFT code", "known_error": "In our tests on over 100 crystals, our DFT code's and VASP's mean charges of an element differed by 0.01 e in the median, and by about 0.3 e at most, in perchlorates, where our DFT code's match a calculation with all the electrons."}, "notes": ["A Bader charge is not an oxidation state: in a salt it's usually smaller, and in an alloy it also counts how the atoms share the space.", "Our own script averages the atoms' charges, and gives any maximum of the density on a bond between two like atoms of a non-metal or metalloid to those atoms.", "Electrons between the atoms, as in an electride, count as an atom's unless the density has a maximum there."], "structure": {"cell": {"a": 3.371, "c": 26.747}, "sites": [["Mg", "3a", 0, 0, 0], ["Zn", "3b", 0, 0, 0.5], ["In", "6c", 0, 0, 0.2447]], "relaxed_in": "r²SCAN", "starting_structure": "a calculated one from the Alexandria database"}, "values": {"mean_charges_e": {"Mg": 1.41, "Zn": -0.05, "In": -0.68}, "mean_basin_volumes_Å3": {"Mg": 8.5, "Zn": 18.2, "In": 30.5}}, "ground_state": {"method": "r²SCAN", "program": "our DFT code", "energy_above_hull_meV_per_atom": 101, "magnetic_order": "none"}, "run_times": {"this_property": ["Our DFT code, r²SCAN single point with Bader charges (4 atoms, 2,646 k-points): 22 s on 4 vCPUs (AMD EPYC)."]}}